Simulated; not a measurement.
{"series": "Binding of C₅H₇O₂⁻, to give M(I) with 1 × acetylacetonate, at a net charge of 0", "what_changes": "the element M", "about": "These values are gathered from the members' own records, and the series may have further members that aren't given here. A pair of members is compared in the methods that have both. The methods disagree on it if two put it in opposite orders, each by more than any stated margin, and it's otherwise too close to tell if one is within that margin. Signs are counted likewise. A percentage is null where the mean size is within the margin. Agreement between methods doesn't show that they're right.", "quantities": [{"quantity": "log₁₀ K of binding, with 12 outer waters", "methods_and_checks": ["Single points in def2-TZVPD and SMD water, with any CCSD(T) in a local approximation (DLPNO) and near its basis limit, on B3LYP-D4's structures and vibrations of the lowest forms that a learned potential proposed, at 25 °C. Any CCSD(T) has ωB97M-V's outer waters. All methods share their arrangements, which scatter by about 6 kJ/mol a solute, so small differences between members may be chance. Against 553 binding constants that were measured, or follow from measured constants, ωB97M-V's values with 12 outer waters were 2.5 powers of ten off on average (50% of their mean size), with a mean error of +1.8. The other methods' average misses were: PBE0-D3(BJ) 3.3, r²SCAN-D4 2.9, CCSD(T) 2.5 (on 131). Between like-charged cases that differ only in the ion or the ligand, the 2741 changes were off by 67% of their measured mean size, and 92% of the 1754 of a power of ten or more had the right sign. Within one oxidation state, the 2708 changes were off by 67% of their measured mean size, and 92% of the 1736 of a power of ten or more had the right sign. The check of ωB97M-V, whose marks were 2 powers of ten, 50% and 85%, was missed."], "members": [{"member": "Cu", "note": "[Cu(H₂O)₄]⁺ + C₅H₇O₂⁻ ⇌ [Cu(C₅H₇O₂)(H₂O)] + 3 H₂O.", "ωB97M-V": 5.3, "PBE0-D3(BJ)": 7.5, "r²SCAN-D4": 7.9, "CCSD(T)": 7.6}, {"member": "Ag", "note": "[Ag(H₂O)₄]⁺ + C₅H₇O₂⁻ ⇌ [Ag(C₅H₇O₂)(H₂O)₂] + 2 H₂O. Its record lists a doubt.", "ωB97M-V": 2.2, "PBE0-D3(BJ)": 4.4, "r²SCAN-D4": 3.3}, {"member": "Au", "note": "[Au(H₂O)₂]⁺ + C₅H₇O₂⁻ ⇌ [Au(C₅H₇O₂)(H₂O)] + H₂O.", "ωB97M-V": 12.8, "PBE0-D3(BJ)": 12.3, "r²SCAN-D4": 11.0, "CCSD(T)": 16.4}], "agreement": {"margin": 0.5, "all methods": {"on_each_member's_sign": {"agree": 3, "disagree": 0}, "on_each_pair's_order": {"agree": 3, "disagree": 0}}, "PBE0-D3(BJ) against ωB97M-V": {"on_each_member's_sign": {"agree": 3, "disagree": 0}, "on_each_pair's_order": {"agree": 3, "disagree": 0}, "mean_difference": 1.3, "mean_absolute_difference_as_percent_of_the_mean_size": 24.1, "mean_absolute_difference_in_changes_between_members_as_percent_of_their_mean_size": 25.5}, "r²SCAN-D4 against ωB97M-V": {"on_each_member's_sign": {"agree": 3, "disagree": 0}, "on_each_pair's_order": {"agree": 3, "disagree": 0}, "mean_difference": 0.633, "mean_absolute_difference_as_percent_of_the_mean_size": 27.1, "mean_absolute_difference_in_changes_between_members_as_percent_of_their_mean_size": 41.5}, "CCSD(T) against ωB97M-V": {"on_each_member's_sign": {"agree": 2, "disagree": 0}, "on_each_pair's_order": {"agree": 1, "disagree": 0}, "mean_difference": 2.95, "mean_absolute_difference_as_percent_of_the_mean_size": 32.6, "mean_absolute_difference_in_changes_between_members_as_percent_of_their_mean_size": 17.3}}}, {"quantity": "log₁₀ K of binding, with no outer waters", "methods_and_checks": ["Single points in def2-TZVPD and SMD water, with any CCSD(T) in a local approximation (DLPNO) and near its basis limit, on B3LYP-D4's structures and vibrations of the lowest forms that a learned potential proposed, at 25 °C. Each species' form was chosen by ωB97M-V, allowing for outer waters, and so needn't be its lowest without them, or in another method. Against 553 binding constants that were measured, or follow from measured constants, ωB97M-V's values with no outer waters were 9.3 powers of ten off on average (185% of their mean size), with a mean error of +9.3. The other methods' average misses were: PBE0-D3(BJ) 10.0, r²SCAN-D4 10.1, LC-ωPBE-D3(BJ) 10.4, CCSD(T) 9.1 (on 188). Between like-charged cases that differ only in the ion or the ligand, the 2741 changes were off by 121% of their measured mean size, and 93% of the 1754 of a power of ten or more had the right sign. Within one oxidation state, the 2708 changes were off by 120% of their measured mean size, and 93% of the 1736 of a power of ten or more had the right sign. The check of ωB97M-V, whose marks were 2 powers of ten, 50% and 85%, was missed."], "members": [{"member": "Cu", "note": "[Cu(H₂O)₄]⁺ + C₅H₇O₂⁻ ⇌ [Cu(C₅H₇O₂)(H₂O)] + 3 H₂O.", "ωB97M-V": 11.0, "PBE0-D3(BJ)": 11.4, "r²SCAN-D4": 12.6, "LC-ωPBE-D3(BJ)": 12.6, "CCSD(T)": 13.3}, {"member": "Ag", "note": "[Ag(H₂O)₅]⁺ + C₅H₇O₂⁻ ⇌ [Ag(C₅H₇O₂)(H₂O)] + 4 H₂O. Its record lists a doubt.", "ωB97M-V": 9.1, "PBE0-D3(BJ)": 11.1, "r²SCAN-D4": 9.4, "LC-ωPBE-D3(BJ)": 11.8, "CCSD(T)": 13.0}, {"member": "Au", "note": "[Au(H₂O)₂]⁺ + C₅H₇O₂⁻ ⇌ [Au(C₅H₇O₂)(H₂O)] + H₂O.", "ωB97M-V": 19.2, "PBE0-D3(BJ)": 20.4, "r²SCAN-D4": 20.0, "LC-ωPBE-D3(BJ)": 20.2, "CCSD(T)": 22.8}], "agreement": {"margin": 0.5, "all methods": {"on_each_member's_sign": {"agree": 3, "disagree": 0}, "on_each_pair's_order": {"agree": 2, "disagree": 0, "too_close_to_tell": 1}}, "PBE0-D3(BJ) against ωB97M-V": {"on_each_member's_sign": {"agree": 3, "disagree": 0}, "on_each_pair's_order": {"agree": 2, "disagree": 0, "too_close_to_tell": 1}, "mean_difference": 1.2, "mean_absolute_difference_as_percent_of_the_mean_size": 9.2, "mean_absolute_difference_in_changes_between_members_as_percent_of_their_mean_size": 15.8}, "r²SCAN-D4 against ωB97M-V": {"on_each_member's_sign": {"agree": 3, "disagree": 0}, "on_each_pair's_order": {"agree": 3, "disagree": 0}, "mean_difference": 0.9, "mean_absolute_difference_as_percent_of_the_mean_size": 6.9, "mean_absolute_difference_in_changes_between_members_as_percent_of_their_mean_size": 12.9}, "LC-ωPBE-D3(BJ) against ωB97M-V": {"on_each_member's_sign": {"agree": 3, "disagree": 0}, "on_each_pair's_order": {"agree": 3, "disagree": 0}, "mean_difference": 1.77, "mean_absolute_difference_as_percent_of_the_mean_size": 13.5, "mean_absolute_difference_in_changes_between_members_as_percent_of_their_mean_size": 16.8}, "CCSD(T) against ωB97M-V": {"on_each_member's_sign": {"agree": 3, "disagree": 0}, "on_each_pair's_order": {"agree": 2, "disagree": 0, "too_close_to_tell": 1}, "mean_difference": 3.27, "mean_absolute_difference_as_percent_of_the_mean_size": 24.9, "mean_absolute_difference_in_changes_between_members_as_percent_of_their_mean_size": 15.8}}}, {"quantity": "the product's shortest bond from the centre to that ligand, in Å", "methods_and_checks": ["B3LYP-D4 in C-PCM water, with no outer waters. Each species' form was chosen by ωB97M-V, allowing for outer waters, and so needn't be its lowest without them, or in another method."], "members": [{"member": "Cu", "note": "In [Cu(C₅H₇O₂)(H₂O)].", "B3LYP-D4": 1.943}, {"member": "Ag", "note": "In [Ag(C₅H₇O₂)(H₂O)].", "B3LYP-D4": 2.187}, {"member": "Au", "note": "In [Au(C₅H₇O₂)(H₂O)].", "B3LYP-D4": 2.084}]}]}